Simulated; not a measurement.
{"formula": "Zr0.733Y0.267N", "space_group": "Fm-3m", "property": "random alloy", "of": {"alloy": "Zr1-xYxN", "x": 0.267}, "method": {"name": "r²SCAN on a special quasirandom cell of 60 atoms, at 0 K and without the entropy of mixing", "program": "The DFT code, and icet 4.0 for the arrangement", "known_error": "We have no test on such alloys, and in our tests on eight alloys of two metals, the mixing energy missed the measured or fitted one by 17 meV per atom on average, and by 48 in Cu–Au."}, "notes": ["The distances are means over each shared site's 6 nearest atoms.", "The formation energy is relative to hcp Y (ferromagnetic in r²SCAN, unlike the real metal; the moments lower it by about 40 meV per atom), ω-Zr (lower in r²SCAN than its usual form) and N₂ molecules.", "Our list of phases has no other structure of this formula, so none was compared."], "caution": "Some of these results are doubtful; see the notes after them.", "values": {"mixing_energy_meV_per_atom": 5.7, "interaction_parameter_eV_per_shared_site": 0.059, "formation_energy_eV_per_atom": -1.937, "net_spin_moment_μB_per_atom": 0.0, "density_g_per_cm3": 6.88, "volume_Å3_per_atom": 12.63, "volume_above_vegards_law_percent": -0.7, "mean_nearest_neighbour_distances_Å": {"Zr–N": 2.31, "Y–N": 2.37}}, "structure": {"cell": {"a": 4.657}, "sites": [[{"Zr": 0.733, "Y": 0.267}, "4a", 0, 0, 0], ["N", "4b", 0.5, 0.5, 0.5]], "relaxed_in": "r²SCAN", "starting_structure": "one between the relaxed ZrN and YN, both begun in the structure of ZrN, which is a measured one from the Crystallography Open Database"}, "ground_state": {"method": "r²SCAN", "program": "dft", "energy_above_hull_meV_per_atom": 27}, "notes_on_the_results": {"notes": ["The cell has no gap in r²SCAN, so HSE06 wasn't run.", "Among measured and predicted phases the hull is of YZrN2 (R-3m) and ZrN (P6_3/mmc), and lies 21 meV per atom below the end members in this structure, from which the mixing energy is taken.", "The mixing energy takes the end members on the cell's own k-points, and would be 5.5 meV per atom with them on their usual meshes. In our tests on small cells of metals, the k-points left errors of up to 4 meV per atom in the mixing energy.", "Neither end member was found to have moments, and the cell was started with parallel spins on Zr. Another cell, which was started without spin, gave a mixing energy of 5.7 meV per atom, at x = 0.267. No other start was tried, so a lower state may exist.", "The cell ended with next to no moment.", "The structure is the supercell's average, in ZrN's symmetry, and the atoms lie up to 0.12 Å from its sites. A learned potential took the relaxation's first steps, and DFT finished it.", "The ZrN on the hull lies 16 meV per atom below a measured form, which is in space group Fm-3m (COD 1538058)."]}, "run_times": {"this_property": ["r²SCAN single point, 9 runs (2 atoms): from 4 s (7×7×7 k-mesh, spin-polarised) to 19 s (4,500 k-points) on 4 vCPUs (AMD EPYC), summing to 68 s.", "r²SCAN single point, 2 runs (60 atoms, 150 k-points): 3.3 to 3.5 min each on 16 vCPUs (AMD EPYC).", "r²SCAN relaxation, 3 runs (2 atoms): from 4 s (15×15×15 k-mesh, 4 steps) to 7 s (20×20×20 k-mesh, 5 steps) on 4 vCPUs (AMD EPYC), summing to 17 s.", "r²SCAN relaxation, 3 runs (60 atoms, 4×4×4 k-mesh, 4 steps): from 2.2 min to 6.6 min (spin-polarised) on 16 vCPUs (AMD EPYC), summing to 13 min.", "r²SCAN single point with band energies, 3 runs (2 atoms): from 4 s (9×9×9 k-mesh, bands at 5 k-points) to 5 s (9×9×9 k-mesh, bands at 146 k-points) on 4 vCPUs (AMD EPYC), summing to 14 s.", "The learned potential PET-MAD, first guess at the structure, which DFT may not use (2 atoms): 14 s on 4 vCPUs (AMD EPYC).", "The learned potential PET-OMat, relaxations of the shaken end members, with the choice of their supercell (60 atoms): 25 s on 4 vCPUs (AMD EPYC).", "icet and the learned potential PET-OMat, search for a special quasirandom structure, and its relaxation to start DFT from (60 atoms): 24 s on 4 vCPUs (AMD EPYC).", "Together these used 5.5 vCPU-hours.", "Its runs, timed or not, include those on its pure end members."]}}